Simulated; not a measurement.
{"material": "amorphous SiO₂/largely crystalline HfO₂ with an oxide layer of 50% Al and 50% Mg", "family": "dipole layers between amorphous silica and largely crystalline hafnia", "design": {"dopant": "Al", "codopant": "Mg", "share": 50}, "added_cations_1e14_per_cm2": {"Al": 3.63, "Mg": 3.63}, "method": "Learned potentials made this structure. NEP89 quenched the two films, and PET-MAD relaxed them, and then, with every mass set to 25 u, melted the middle of the stack at 5000 K, held it at 3200 K for 4.5 ps, cooled it to 1400 K in 9 ps and then to 100 K, and relaxed it. r²SCAN at 500 eV (PAW, Γ point, dipole correction) then relaxed it for up to 12 steps, towards 0.12 eV/Å. Atoms tagged 0 stayed where the potentials put them, and those tagged 2 moved as one body. The undoped stacks' and crystalline oxides' values were calculated beforehand in the DFT code, with the same PAW files. A threshold shift is the vacuum step of a blank, which is the same stack with a layer of HfO₂, less this stack's.", "check_against_measurements": "This method missed its check: for six elements, differences between mean shifts were 0.32 V off, where 0.25 was allowed and predicting no change gives 0.44. That supports a large change's direction, and not its size. The other quantities are unchecked. Measured with Al alone, in other stacks: +40 mV for each 10¹⁴/cm² (Suarez-Segovia et al., IEEE Electron Device Letters), and +0.12 V for 0.56 nm of its oxide (Zheng et al., IEEE Transactions on Electron Devices, 2022).", "limits": "There is no silicon channel, gate metal or fixed charge, and the layer was put at the interface by hand. The potentials have no explicit long-range electrostatics. PET-MAD's energies favour large dipoles more than r²SCAN's do, so it probably exaggerates differences between layers. The slab's free faces can set its gap. The melt's height is fixed by an assumed volume for each oxide, which the added thickness mostly repeats.", "note": "This is one small glass. Its step scatters from glass to glass by 0.6 to 1.2 V, depending on the layer, so only the mean of many is a prediction. A state's shares are as the DFT code divides it among the atoms, and another division would give other shares.", "zero_of_the_shifts": "The blank only adds HfO₂ to HfO₂, which should shift nothing, yet its vacuum step lies 0.26 ± 0.05 V from that of the stack with no layer, for an unknown cause. So the zero of these shifts is unsure by about that much, and those from the blank were mostly more negative than the measured ones.", "threshold_shift_of_all_cells_V": {"mean": -0.264, "standard_error": 0.083, "cells": 128, "mean_from_the_stack_with_no_layer": 0.0}, "r2SCAN": {"vacuum_step_hafnia_less_silica_eV": -1.553, "slab_gap_eV": 4.063, "highest_filled_state_shares": {"O": 0.94, "Si": 0.05, "Hf": 0.0, "Al": 0.0, "Mg": 0.01}, "lowest_empty_state_shares": {"O": 0.39, "Si": 0.0, "Hf": 0.59, "Al": 0.0, "Mg": 0.01}, "threshold_shift_V": 0.382, "largest_force_left_eV_per_angstrom": 0.066, "dopants": {"Al": {"effective_coordination_number": 4.32, "oxygen_bond_angstrom": 1.809, "share_of_its_oxygens_on_Si": 0.29, "share_of_its_oxygens_on_Hf": 0.76}, "Mg": {"effective_coordination_number": 4.54, "oxygen_bond_angstrom": 2.03, "share_of_its_oxygens_on_Si": 0.31, "share_of_its_oxygens_on_Hf": 0.75}}, "Si_O_Si_bridges": 44, "oxygens_on_one_Si": 8, "O_O_bonds": 0}, "structure_from_the_learned_potentials": {"cell_angstrom": [10.5, 10.5, 28.0], "elements": "O O O O O Si Si O O O O O O O Si O O Si O O O Si Si Si Si O O Si O O O Si O Si O O O O O O O Si O O O Si O Si O O Si Si O O Si O Si O O Si Si O O O Si O Si O O Si O Si Hf Hf Hf Hf Hf O O O O Hf O O Hf O Hf Hf Hf O O O O Hf O Hf O O O O O O O O O O O O O O O Hf Hf O Hf O Hf O O O Hf O Hf O O O O Hf O Hf O Hf Hf Hf O O O O O O O O O Hf Al O Mg Mg O Mg O O O Al Mg Al O O O O O Al", "tags": "111011110011111000011110100010110000011011011000010000010010110001100001212121212122212122111222111222212211211212212212111122111111212212212211111111111111111111", "positions_angstrom": [[0.33, 7.418, 11.83], [2.322, 7.487, 10.164], [2.274, 4.63, 9.888], [6.349, 4.383, 5.609], [6.771, 8.778, 9.438], [1.953, 7.482, 11.769], [9.4, 4.987, 13.559], [5.752, 7.374, 11.831], [3.03, 7.819, 5.961], [0.044, 4.913, 8.34], [10.205, 0.417, 9.642], [7.285, 3.984, 11.403], [9.821, 9.839, 11.932], [2.613, 8.681, 12.538], [2.709, 1.026, 10.539], [4.617, 9.996, 6.13], [5.6, 1.878, 5.615], [1.66, 4.864, 8.396], [2.139, 3.711, 7.364], [2.614, 6.059, 12.201], [8.174, 7.612, 11.568], [5.768, 3.419, 11.536], [2.448, 8.748, 9.209], [7.954, 4.515, 5.873], [6.799, 7.54, 10.617], [3.749, 8.804, 8.31], [10.024, 2.492, 7.295], [2.183, 3.877, 5.743], [5.688, 2.421, 10.231], [4.959, 3.397, 7.689], [1.247, 1.418, 11.305], [8.779, 3.388, 11.248], [3.728, 3.622, 5.313], [8.817, 10.15, 6.009], [9.662, 0.844, 5.278], [1.021, 2.878, 5.147], [1.15, 9.013, 8.308], [5.763, 2.727, 13.014], [6.666, 6.469, 9.342], [2.187, 6.271, 7.801], [10.013, 3.839, 14.627], [2.94, 4.684, 11.404], [5.723, 0.973, 8.088], [9.619, 8.366, 9.705], [2.558, 10.016, 10.163], [6.803, 7.678, 8.16], [1.872, 5.429, 5.334], [10.202, 9.527, 8.792], [5.679, 7.827, 6.991], [3.582, 1.161, 11.88], [5.149, 3.364, 6.061], [10.038, 2.383, 5.667], [9.385, 9.998, 7.511], [8.171, 4.303, 7.489], [5.798, 0.552, 6.506], [3.369, 1.841, 9.294], [9.48, 3.697, 8.237], [8.848, 3.365, 5.127], [9.152, 1.878, 11.783], [4.233, 8.568, 6.796], [9.613, 8.318, 11.328], [9.139, 3.224, 9.701], [7.244, 10.468, 6.126], [8.555, 5.945, 5.357], [9.135, 7.288, 6.076], [9.657, 4.501, 12.04], [4.922, 2.195, 8.824], [8.223, 7.359, 7.435], [0.26, 7.228, 6.254], [1.817, 6.752, 6.289], [8.934, 8.699, 5.275], [10.2, 0.758, 11.221], [0.984, 1.343, 22.437], [5.109, 4.712, 18.81], [3.578, 3.094, 21.352], [7.806, 6.761, 17.182], [8.826, 6.593, 21.328], [1.846, 7.126, 15.569], [2.462, 4.842, 21.056], [6.682, 7.815, 18.405], [7.707, 4.844, 21.044], [0.532, 5.569, 15.74], [4.949, 3.098, 22.825], [7.391, 10.088, 22.862], [6.243, 1.342, 22.448], [0.833, 3.082, 18.56], [3.579, 6.595, 21.349], [4.614, 1.279, 18.491], [8.824, 10.093, 21.328], [2.135, 3.091, 22.873], [1.222, 1.252, 14.066], [1.163, 5.532, 17.752], [4.033, 7.692, 16.931], [6.244, 4.843, 22.445], [10.193, 3.093, 22.804], [0.988, 4.841, 22.439], [9.319, 10.184, 19.064], [8.791, 3.182, 19.189], [6.104, 2.576, 18.575], [4.988, 1.35, 20.866], [4.989, 8.344, 20.865], [7.392, 6.593, 22.859], [2.134, 6.594, 22.865], [3.812, 10.08, 19.284], [7.708, 8.343, 21.041], [10.236, 1.347, 20.847], [5.403, 10.132, 17.327], [3.63, 2.07, 16.872], [10.236, 8.347, 20.849], [4.329, 4.671, 16.923], [3.708, 3.201, 19.204], [6.245, 8.341, 22.443], [3.612, 6.05, 15.523], [7.392, 3.094, 22.861], [0.987, 8.344, 22.436], [4.134, 6.49, 19.232], [3.577, 10.096, 21.348], [4.948, 10.096, 22.82], [6.948, 4.974, 18.052], [2.133, 10.094, 22.869], [4.865, 8.364, 18.746], [9.196, 6.59, 19.182], [2.228, 0.986, 15.681], [4.879, 4.963, 14.351], [10.194, 6.594, 22.803], [4.948, 6.595, 22.825], [9.163, 4.999, 16.795], [5.3, 8.946, 15.593], [0.851, 0.792, 17.086], [10.178, 8.419, 18.652], [2.199, 4.498, 15.516], [10.175, 4.764, 18.756], [8.825, 3.094, 21.329], [10.069, 1.525, 18.349], [2.46, 1.346, 21.054], [10.236, 4.842, 20.851], [7.859, 4.955, 14.131], [2.463, 8.347, 21.055], [4.986, 4.848, 20.866], [1.51, 8.596, 18.11], [10.192, 10.099, 22.802], [7.707, 1.343, 21.05], [9.44, 7.836, 16.916], [4.936, 3.258, 15.235], [7.521, 3.217, 17.828], [6.765, 7.465, 15.609], [5.01, 0.996, 13.118], [2.463, 3.763, 17.618], [5.48, 9.849, 13.869], [6.305, 6.333, 13.802], [3.688, 1.9, 14.345], [3.074, 9.714, 15.714], [2.334, 3.579, 12.357], [8.512, 3.655, 15.555], [4.459, 8.469, 12.75], [2.359, 8.41, 16.641], [4.577, 4.502, 11.308], [10.147, 6.294, 14.087], [8.856, 2.349, 16.891], [6.798, 3.219, 15.96], [4.522, 7.446, 14.395], [2.329, 1.994, 12.967]]}, "structure_after_r2SCAN": {"cell_angstrom": [10.5, 10.5, 28.0], "elements": "O O O O O Si Si O O O O O O O Si O O Si O O O Si Si Si Si O O Si O O O Si O Si O O O O O O O Si O O O Si O Si O O Si Si O O Si O Si O O Si Si O O O Si O Si O O Si O Si Hf Hf Hf Hf Hf O O O O Hf O O Hf O Hf Hf Hf O O O O Hf O Hf O O O O O O O O O O O O O O O Hf Hf O Hf O Hf O O O Hf O Hf O O O O Hf O Hf O Hf Hf Hf O O O O O O O O O Hf Al O Mg Mg O Mg O O O Al Mg Al O O O O O Al", "tags": "111011110011111000011110100010110000011011011000010000010010110001100001212121212122212122111222111222212211211212212212111122111111212212212211111111111111111111", "positions_angstrom": [[0.305, 7.401, 11.818], [2.319, 7.493, 10.17], [2.274, 4.63, 9.884], [6.349, 4.383, 5.609], [6.77, 8.786, 9.428], [1.927, 7.478, 11.768], [9.376, 4.987, 13.548], [5.718, 7.4, 11.804], [3.03, 7.819, 5.961], [0.044, 4.913, 8.34], [10.202, 0.414, 9.643], [7.271, 3.973, 11.383], [9.802, 9.835, 11.925], [2.564, 8.678, 12.553], [2.694, 1.028, 10.524], [4.617, 9.996, 6.13], [5.6, 1.878, 5.615], [1.66, 4.864, 8.396], [2.139, 3.711, 7.364], [2.599, 6.06, 12.202], [8.152, 7.618, 11.556], [5.753, 3.415, 11.528], [2.446, 8.748, 9.21], [7.954, 4.515, 5.873], [6.782, 7.55, 10.606], [3.749, 8.804, 8.31], [10.024, 2.492, 7.295], [2.183, 3.877, 5.743], [5.664, 2.413, 10.23], [4.959, 3.397, 7.689], [1.233, 1.418, 11.295], [8.768, 3.386, 11.239], [3.728, 3.622, 5.313], [8.817, 10.15, 6.009], [9.662, 0.844, 5.278], [1.021, 2.878, 5.147], [1.15, 9.013, 8.308], [5.75, 2.728, 13.007], [6.654, 6.474, 9.339], [2.187, 6.271, 7.801], [9.985, 3.839, 14.61], [2.93, 4.686, 11.4], [5.723, 0.973, 8.088], [9.613, 8.367, 9.701], [2.547, 10.016, 10.164], [6.803, 7.678, 8.16], [1.872, 5.429, 5.334], [10.202, 9.527, 8.792], [5.679, 7.827, 6.991], [3.564, 1.167, 11.864], [5.149, 3.364, 6.061], [10.038, 2.383, 5.667], [9.385, 9.998, 7.511], [8.171, 4.303, 7.489], [5.798, 0.552, 6.506], [3.356, 1.835, 9.274], [9.48, 3.697, 8.237], [8.848, 3.365, 5.127], [9.141, 1.876, 11.778], [4.233, 8.568, 6.796], [9.597, 8.312, 11.32], [9.141, 3.214, 9.698], [7.244, 10.468, 6.126], [8.555, 5.945, 5.357], [9.135, 7.288, 6.076], [9.636, 4.505, 12.029], [4.911, 2.192, 8.816], [8.223, 7.359, 7.435], [0.26, 7.228, 6.254], [1.817, 6.752, 6.289], [8.934, 8.699, 5.275], [10.189, 0.755, 11.219], [0.981, 1.33, 22.418], [5.076, 4.697, 18.79], [3.576, 3.08, 21.334], [7.781, 6.751, 17.17], [8.824, 6.58, 21.31], [1.814, 7.121, 15.572], [2.459, 4.829, 21.038], [6.662, 7.821, 18.381], [7.704, 4.831, 21.026], [0.506, 5.569, 15.732], [4.947, 3.084, 22.807], [7.389, 10.074, 22.844], [6.241, 1.329, 22.43], [0.798, 3.062, 18.525], [3.577, 6.582, 21.331], [4.59, 1.267, 18.463], [8.822, 10.08, 21.309], [2.133, 3.078, 22.855], [1.197, 1.259, 14.044], [1.139, 5.517, 17.752], [4.005, 7.68, 16.918], [6.241, 4.83, 22.427], [10.191, 3.08, 22.785], [0.985, 4.828, 22.42], [9.297, 10.17, 19.043], [8.764, 3.172, 19.165], [6.076, 2.562, 18.541], [4.986, 1.336, 20.848], [4.986, 8.33, 20.847], [7.39, 6.58, 22.841], [2.132, 6.58, 22.847], [3.792, 10.07, 19.261], [7.705, 8.33, 21.023], [10.233, 1.334, 20.829], [5.383, 10.137, 17.304], [3.584, 2.052, 16.853], [10.234, 8.334, 20.83], [4.304, 4.67, 16.898], [3.684, 3.194, 19.182], [6.243, 8.328, 22.425], [3.585, 6.051, 15.506], [7.389, 3.081, 22.843], [0.985, 8.331, 22.418], [4.116, 6.478, 19.21], [3.574, 10.083, 21.33], [4.945, 10.083, 22.802], [6.918, 4.964, 18.047], [2.13, 10.081, 22.851], [4.843, 8.353, 18.728], [9.168, 6.577, 19.165], [2.199, 0.96, 15.652], [4.842, 4.956, 14.333], [10.192, 6.581, 22.785], [4.945, 6.582, 22.807], [9.138, 4.986, 16.784], [5.279, 8.943, 15.581], [0.804, 0.766, 17.042], [10.16, 8.408, 18.638], [2.169, 4.492, 15.499], [10.146, 4.751, 18.74], [8.822, 3.081, 21.31], [10.034, 1.507, 18.308], [2.458, 1.332, 21.035], [10.234, 4.828, 20.832], [7.833, 4.947, 14.113], [2.46, 8.334, 21.037], [4.984, 4.835, 20.848], [1.487, 8.599, 18.095], [10.189, 10.086, 22.784], [7.705, 1.33, 21.032], [9.424, 7.813, 16.907], [4.899, 3.259, 15.217], [7.492, 3.211, 17.81], [6.74, 7.446, 15.605], [4.989, 0.996, 13.103], [2.429, 3.747, 17.595], [5.45, 9.849, 13.867], [6.271, 6.328, 13.797], [3.658, 1.899, 14.324], [3.055, 9.698, 15.7], [2.317, 3.578, 12.344], [8.476, 3.65, 15.529], [4.417, 8.473, 12.746], [2.335, 8.404, 16.632], [4.57, 4.506, 11.314], [10.114, 6.299, 14.083], [8.815, 2.34, 16.861], [6.761, 3.231, 15.936], [4.501, 7.443, 14.38], [2.306, 1.993, 12.947]]}, "run_times": ["melt and quench of 2 cells with the learned potential PET-MAD, 64 runs (162 atoms): 2,383 to 5,736 s each on 4 vCPUs (AMD EPYC, Intel Xeon).", "r²SCAN relaxation, 128 runs (162 atoms): 90 to 1,083 s each on 16 vCPUs (AMD EPYC, Intel Xeon).", "HSE06 single point, 4 runs (162 atoms): 473 to 665 s each on 16 vCPUs (AMD EPYC, Intel Xeon)."]}